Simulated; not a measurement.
{"formula": "Am2(CN2)3", "space_group": "C2/m", "property": "band gap", "method": {"name": "HSE06, without phonons or spin–orbit coupling", "program": "our DFT code", "known_error": "We have no test on such magnets, and in our tests on four magnetic dioxides of actinides HSE06 missed the measured gap by 0.3 eV on average."}, "notes": ["The least direct gap is taken within one spin.", "With americium this gap may depend on the code: in our one test, of its diiodide, VASP's was 0.4 eV narrower than our DFT code's.", "HSE06 with spin–orbit coupling isn't set up here for magnets.", "Spin–orbit coupling, which is left out, splits a partly filled f shell, and may change this gap markedly.", "Coordinates of k are in the reciprocal axes of the conventional cell.", "The remaining notes are on the crystal's structure and ground state.", "Nearly all the compounds of Am from which the hull is built are copies of like elements' compounds, so a missing competing phase is likelier than usual.", "A partly filled 5f shell has several states in r²SCAN, and a calculation can end in one that is up to 0.1 eV per atom above the lowest, with another gap and another ranking of the magnetic orders. In our tests, r²SCAN's volumes for metals with moments on americium ran from 4 to 15% too large. In our tests against measurement, r²SCAN bound trivalent americium too weakly, by about 0.8 eV for each Am atom, and tetravalent by 0.4. So it can make americium divalent where it really isn't.", "The ground state's moments on americium are the spins alone, without the orbital moments that spin–orbit coupling brings. In trivalent americium, the usual kind, the orbital moment cancels the spin, so americium may really have no moment.", "DFT can miss strong correlation in the 5f bands of americium, so the real states at the Fermi level may be quite different.", "Without a U, r²SCAN can turn an insulating salt or complex with moments into a metal.", "r²SCAN can give a metal moments that are too large, or that the real one lacks, and can choose the wrong order."], "caution": "The crystal's structure or ground state is in some doubt; see the notes after the results.", "values": {"band_gap_eV": 2.06, "gap_type": "indirect", "valence_top_at": "zone-boundary point k = (1, 0, 0)", "conduction_bottom_at": "zone-boundary point k = (0.5, 0.5, −0.5)", "least_direct_gap_eV": 2.28, "least_direct_gap_at": "zone-boundary point k = (0.5, 0.5, −0.5)", "band_gap_with_spin_orbit_eV": null}, "structure": {"cell": {"a": 14.646, "b": 3.943, "c": 5.294, "beta": 95.89}, "sites": [["Am", "4i", 0.1353, 0, 0.5649], ["C", "2a", 0, 0, 0], ["C", "4i", 0.3299, 0, 0.9167], ["N", "4i", 0.0096, 0, 0.2324], ["N", "4i", 0.3125, 0, 0.6822], ["N", "4i", 0.3441, 0, 0.1461]], "relaxed_in": "r²SCAN", "starting_structure": "a guess, made by putting other elements into another crystal's structure, with its cell estimated from like compounds, by learned potentials and a fit to DFT's volumes"}, "ground_state": {"method": "r²SCAN", "program": "our DFT code", "energy_above_hull_meV_per_atom": 0, "band_gap_eV": 0.0, "band_gap_with_spin_orbit_eV": 0.0, "magnetic_order": "ferromagnetic", "kind_of_order_is_decided_in_this_method": false}, "notes_on_the_results": {"notes": ["Both edges belong to the majority spin.", "The structure was relaxed as a metal's, since r²SCAN leaves it no gap.", "The remaining notes are on the crystal's structure and ground state.", "The magnetic order is undecided, since the lowest states are too close to rank with confidence.", "Spin–orbit coupling takes the ground state's density of states at the Fermi level from 0.11 to 0.35 per eV per atom."]}, "run_times": {"this_property": ["Our DFT code, HSE06 single point with band energies, 2 runs (11 atoms, 135 k-points, bands at 10 k-points, spin-polarised): 7.3 to 8.6 min each on 16 vCPUs (Intel Xeon).", "Our DFT code, PBEsol+U single point, 2 runs (11 atoms, 25 k-points, spin-polarised): 9 to 10 s each on 4 vCPUs (Intel Xeon).", "Our DFT code, PBEsol+U search for the lowest filling of the orbitals (11 atoms, 25 k-points, spin-polarised, light settings): 32 s on 4 vCPUs (Intel Xeon).", "Together these used 4.3 vCPU-hours."]}}